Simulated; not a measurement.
{"formula": "GdYScSbO7", "space_group": "Imma", "property": "magnetic ground state among collinear orders", "method": {"name": "r²SCAN", "program": "dft", "known_error": "On compounds whose moments are Gd's in our tests, it told rightly whether a magnet has a net moment or is an antiferromagnet in 74 of 88, and gave a net moment to 14 of the 68 antiferromagnets. Its competing phases and elements may have used any of our builds. Put on one zero, their energies agreed within 0.13 meV per atom in nine of ten, but about one magnetic run in fifty ended in another state."}, "notes": ["The moments are spins alone, and a site's is that within a sphere whose radius is about 0.4 of its atom's shortest bond.", "The values with spin–orbit coupling rest on a further run, with no atom moved and the spins started along c. All the others leave it out.", "The gap in r²SCAN is typically 20 to 30% too narrow, by our tests."], "caution": "Some of these results are doubtful; see the notes after them.", "values": {"magnetic_order": "antiferromagnetic", "kind_of_order_is_decided_in_this_method": true, "net_moment_μB_per_formula_unit": 0.0, "site_moments_μB": {"Gd": [6.86, -6.86]}, "with_spin_orbit": {"sizes_of_spin_moments_μB": {"Gd": 6.84}}, "without_it_on_the_same_k_points": {"sizes_of_spin_moments_μB": {"Gd": 6.86}}, "list_of_orders": [{"order": "spins opposed in all of the Gd–Gd pairs at 3.70 Å, none at 6.34 Å and none at 7.31 Å", "energy_meV_per_magnetic_atom": -1.5}, {"order": "spins opposed in all of the Gd–Gd pairs at 3.70 Å, half at 6.34 Å and all at 7.31 Å", "energy_meV_per_magnetic_atom": -1.5}, {"order": "the ground state's order (spins opposed in all of the Gd–Gd pairs at 3.70 Å, all at 6.34 Å and none at 7.31 Å)", "energy_meV_per_magnetic_atom": -1.5}, {"order": "spins opposed in half of the Gd–Gd pairs at 3.70 Å, half at 6.34 Å and none at 7.31 Å", "energy_meV_per_magnetic_atom": -0.7}, {"order": "parallel spins", "energy_meV_per_magnetic_atom": 0}]}, "structure": {"cell": {"a": 7.308, "b": 7.404, "c": 10.357}, "sites": [["Gd", "4a", 0, 0, 0], ["Y", "4c", 0.25, 0.25, 0.25], ["Sc", "4d", 0.25, 0.25, 0.75], ["Sb", "4b", 0, 0, 0.5], ["O", "4e", 0, 0.25, 0.1322], ["O", "4e", 0, 0.25, 0.4292], ["O", "4e", 0, 0.25, 0.8478], ["O", "16j", 0.1991, 0.0292, 0.6259]], "relaxed_in": "r²SCAN", "starting_structure": "a calculated one from the Materials Project"}, "ground_state": {"method": "r²SCAN", "program": "dft", "energy_above_hull_meV_per_atom": 0}, "notes_on_the_results": {"notes": ["By their coarse meshes of k-points, the list's energies can be several meV off.", "Spins are opposed in all of the Gd–Gd pairs at 3.70 Å. The spins form alternating (011) layers, 3.0 Å apart.", "This is the lowest state found from nine collinear starts. The list's distances and energies, per Gd, are from rougher runs with fewer k-points, on the structure relaxed from parallel spins. With the full k-points, and relaxed only where that promised a gain, this state lies 1.5 meV per Gd below parallel spins. Relaxing this order promised next to no gain, so its structure is the one to which the parallel start relaxed. The list leaves out further states, from −0.7 up."]}}